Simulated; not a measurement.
{"formula": "ScWO4", "space_group": "Cmmm", "property": "surface energy and band edges", "of": {"face": "(0 1 0)", "termination": "O, with ScWO2 at 1.25 Å beneath it as cut"}, "method": {"name": "r²SCAN+U (U = 3 eV on W) on a slab", "program": "dft", "known_error": "Magnets with a gap are untested, and on ten faces of other crystals ionisation energies were on average 0.8 eV too low in r²SCAN and 0.4 eV off in HSE06, and up to 1.7 and 1.1 too low. No slab in those tests had a U."}, "notes": ["Those differ slightly, which adds to the error of any difference between the runs, and can by itself fail a check.", "The slab was started in the crystal's magnetic order, and no other was tried at the face.", "The band edges are the crystal's own, and leave out the face's states in the gap.", "The moments are sizes, for each element's outermost atoms, however deep those lie. Each is within a sphere whose radius is about 0.4 of its atom's shortest bond, so a change in that bond at the face changes the value by that alone.", "The cut breaks 9.6 Sc–O (2.10 Å) bonds per nm², for the two new faces together.", "In the slab's middle, the orbitals that have a U started from the crystal's own filling. Near its faces they went on from a thinner slab's, which had started from that too. The free atoms were slightly shaken. The outer ions' other fillings weren't searched, and one may lie lower.", "The slab is bare and stoichiometric. A learned potential (PET-OMat) chose its cut and starting positions, from which r²SCAN+U relaxed it, with its middle held. A reconstruction may have been missed.", "The values leave out spin–orbit coupling.", "The remaining notes are on the crystal's structure and ground state.", "The gap in r²SCAN+U may be too narrow, but a U on Mo or W can also open a gap in a crystal that is really a metal.", "The magnetic orders were compared without spin–orbit coupling, which is strong on W, and can change which is lowest.", "r²SCAN+U can choose the wrong magnetic order, or give one to a crystal that really has none.", "A U can give moments to a compound with one d electron that really has none, as it does the metal SrVO₃, and VO₂, whose ions really pair."], "caution": "Some of these results are doubtful; see the notes after them.", "values": {"surface_energy_J_per_m2": 0.95, "ionisation_energy_eV": 6.31, "electron_affinity_eV": 4.51, "gap_at_face_eV": 0.79, "filled_surface_states_above_valence_top_eV": 1.01, "tensile_surface_stress_averaged_over_directions_N_per_m": 1.4, "outer_atoms_move_out_from_slab_middle_A": {"O": 0.0}, "moment_within_spheres_of_topmost_atoms_μB": {"W": 0.46}, "their_moment_within_spheres_in_the_crystal_μB": {"W": 0.45}}, "structure": {"cell": {"a": 6.546, "b": 6.709, "c": 3.197}, "sites": [["Sc", "2a", 0, 0, 0], ["W", "2c", 0.5, 0, 0.5], ["O", "4h", 0.2096, 0, 0.5], ["O", "4i", 0, 0.3135, 0]], "relaxed_in": "r²SCAN+U (U = 3 eV on W)", "starting_structure": "a calculated one, made by putting other elements into a structure from the Materials Project or the Crystallography Open Database and relaxing it with the learned potential PET-OMat", "slab": {"atoms": 72, "thickness_A": 20.1, "surface_cell": {"a": 3.2, "b": 13.09, "gamma": 90.0}}}, "ground_state": {"method": "r²SCAN+U", "program": "dft", "energy_above_hull_meV_per_atom": 0, "magnetic_order": "antiferromagnetic"}, "notes_on_the_results": {"notes": ["A calculation of the band edges in HSE06 failed.", "The surface stress isn't converged with thickness: a thinner slab gives 2.1 N/m.", "The remaining notes are on the crystal's structure and ground state.", "A U works against bonds between atoms of Mo or W, and favours moments in their place: in our tests with r²SCAN, it removed the pairs of MoO₂'s measured structure, and took the real La₂Mo₂O₇ from 9 to 67 meV per atom above the hull. Here such atoms have moments and lie near enough to bond, so those moments, the structure and any gap may be false, and the crystal may seem more stable than it is."]}, "run_times": {"this_property": ["The learned potential PET-OMat, first guess at the structure, which DFT may not use (12 atoms): 11 s on 4 vCPUs (AMD EPYC).", "The learned potential PET-OMat, screening and relaxations of candidate slabs, 3 runs (at most 96 atoms): from 90 s (1 face) to 6.8 min (13 faces) on 16 vCPUs (AMD EPYC), summing to 10 min.", "r²SCAN+U relaxation in a fixed cell, 10 runs (spin-polarised): from 17 s (12 atoms, 84 k-points, 6 steps) to 5.2 min (108 atoms, 6 k-points, cell with vacuum, 8 steps) on 16 vCPUs (AMD EPYC), summing to 21 min.", "r²SCAN+U single point, 3 runs (12 atoms, spin-polarised): from 15 s (112 k-points) to 19 s (120 k-points) on 4 vCPUs (AMD EPYC), summing to 50 s.", "r²SCAN+U single point, 10 runs (spin-polarised): from 10 s (12 atoms, 297 k-points) to 3.1 min (72 atoms, 27 k-points, cell with vacuum) on 16 vCPUs (AMD EPYC), summing to 11 min.", "r²SCAN+U single point with band energies, 3 runs (spin-polarised, cell with vacuum): from 2.8 min (72 atoms, 12 k-points, bands at 22 k-points) to 4.8 min (72 atoms, 27 k-points, bands at 29 k-points) on 16 vCPUs (AMD EPYC), summing to 11 min.", "r²SCAN+U single point with band energies (12 atoms, 70 k-points, bands at 1 k-point, spin-polarised): 11 s on 4 vCPUs (AMD EPYC).", "HSE06 single point with band energies (12 atoms, 70 k-points, bands at 7 k-points, spin-polarised): 30 s on 16 vCPUs (AMD EPYC).", "PBEsol+U single point, 2 runs (12 atoms, 18 k-points, spin-polarised): 5 to 6 s each on 4 vCPUs (Intel Xeon).", "PBEsol+U search for the lowest filling of the orbitals (12 atoms, 18 k-points, spin-polarised, light settings): 18 s on 4 vCPUs (AMD EPYC).", "HSE06 single point with band energies (12 atoms, 70 k-points, bands at 7 k-points, spin-polarised): 1.7 min on 16 vCPUs (AMD EPYC).", "HSE06 single point, unfinished (48 atoms, 12 k-points, spin-polarised, cell with vacuum): 5.0 h on 16 vCPUs (AMD EPYC).", "HSE06 single point (48 atoms, 6 k-points, spin-polarised, cell with vacuum): 36 min on 16 vCPUs (AMD EPYC).", "HSE06 single point (72 atoms, 4 k-points, spin-polarised, cell with vacuum): 49 min on 32 vCPUs (AMD EPYC).", "Together these used 131 vCPU-hours.", "These runs were for 3 cuts of its faces together."]}}